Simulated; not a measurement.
{"material": "amorphous Mg₃₈Al₃₁Si₂₀Na₁₁ oxide", "nominal_atomic_percent": {"Al": 13.48, "Mg": 16.52, "Na": 4.78, "O": 56.52, "Si": 8.7}, "how_its_cells_were_made": "The learned potential PET-MAD-S 1.6 cooled 6 melts of about 99 atoms (starting temperature 3600 to 4100 K) at 79 to 91 K/ps, with its pressure corrected to DFT's, to 45% of their starting temperature, and then to 300 K in a few ps. VASP, in r²SCAN+rVV10 without spin, then relaxed each glass's atoms and volume at 0 K. Springs kept the hot anions from pairing. So fast a quench leaves more disorder than a real glass has, and the composition may really crystallise or unmix.", "cell": "Number 1 of 6. One cell's values scatter about the glass's.", "atoms_in_the_cell": {"Al": 13, "Mg": 16, "Na": 5, "O": 56, "Si": 9}, "structure": {"method": "A learned potential's quench, last relaxed in r²SCAN+rVV10 by our DFT code.", "cubic_cell_side_angstrom": 10.674, "positions_angstrom": {"Al": [[10.28, 2.76, 3.96], [9.96, 8.11, 3.17], [2.07, 1.28, 3.11], [1.48, 9.32, 4.94], [9.36, 2.99, 6.22], [1.97, 6.42, 3.82], [6.13, 10.39, 4.42], [9.3, 9.94, 8.79], [10.04, 5.57, 2.26], [9.13, 2.27, 9.36], [4.38, 6.77, 1.39], [6.26, 9.8, 7.12], [2.56, 1.22, 0.24]], "Mg": [[6.92, 2.3, 7.8], [3.52, 8.89, 7.23], [5.12, 1.7, 1.95], [2.94, 5.89, 8.84], [7.46, 6.67, 1.54], [2.75, 8.9, 10.05], [6.78, 7.97, 9.14], [4.12, 3.92, 10.26], [3.41, 0.66, 5.5], [10.66, 0.47, 0.99], [2.02, 5.86, 0.89], [7.26, 2.64, 3.61], [0.52, 7.98, 8.07], [8.46, 5.54, 4.59], [9.03, 9.09, 5.92], [9.02, 5.52, 9.81]], "Na": [[7.1, 0.42, 10.22], [2.24, 8.88, 2.08], [5.84, 6.02, 6.98], [4.39, 8.14, 4.32], [0.72, 0.97, 7.01]], "O": [[5.86, 3.35, 6.68], [4.26, 8.5, 1.0], [1.86, 4.71, 4.01], [3.79, 1.89, 9.82], [6.95, 4.54, 3.89], [10.01, 3.74, 9.71], [7.64, 9.6, 8.42], [5.78, 0.72, 8.16], [9.73, 4.39, 3.48], [2.82, 2.21, 4.41], [2.43, 7.7, 8.4], [7.71, 4.93, 0.54], [7.73, 6.29, 8.44], [1.98, 4.47, 9.91], [7.35, 10.0, 5.66], [10.24, 6.25, 8.14], [0.37, 1.62, 2.79], [5.44, 8.34, 7.74], [10.03, 8.63, 9.71], [1.78, 10.35, 0.38], [8.77, 4.65, 6.5], [6.76, 8.3, 0.54], [5.95, 9.22, 3.02], [5.86, 1.28, 3.73], [1.04, 2.14, 0.05], [8.89, 2.06, 7.64], [5.72, 6.18, 2.31], [2.2, 7.71, 4.94], [4.23, 4.45, 8.37], [3.38, 4.19, 6.0], [0.3, 2.77, 5.63], [2.31, 10.34, 3.74], [4.4, 4.12, 3.51], [10.23, 9.62, 7.37], [2.14, 10.08, 6.35], [3.03, 6.63, 2.45], [3.88, 5.91, 10.66], [5.51, 3.34, 0.79], [4.89, 10.06, 5.74], [7.77, 2.44, 1.68], [9.61, 6.64, 0.68], [3.67, 1.92, 7.25], [3.48, 10.24, 8.74], [1.38, 7.6, 0.29], [5.19, 6.27, 4.93], [9.47, 0.65, 9.94], [7.45, 2.73, 9.74], [10.42, 9.1, 4.51], [3.15, 1.69, 1.8], [8.72, 7.12, 6.0], [8.71, 2.27, 4.75], [8.7, 6.87, 3.06], [0.5, 6.83, 2.92], [5.53, 0.1, 0.9], [10.18, 9.07, 1.65], [0.51, 4.59, 1.24]], "Si": [[8.89, 6.12, 7.26], [4.19, 0.96, 8.53], [7.11, 3.42, 0.6], [5.68, 9.28, 1.4], [3.1, 3.81, 4.45], [10.5, 8.01, 0.42], [4.33, 3.49, 7.08], [5.55, 5.3, 3.74], [0.73, 3.71, 10.57]]}}, "density": {"method": "The volume that VASP's r²SCAN+rVV10 gave after the learned potential's quench.", "known_error": "It was 4% from the measured density (root mean square) in 45 oxide glasses and dense films.", "g_per_cm3": 2.74}, "thermal_conductivity": {"method": "Calculated by the harmonic theory of Allen and Feldman, in r²SCAN+rVV10 without spin, by our plane-wave PAW DFT code. That relaxed the cell's atoms again at its volume, to 0.003 eV/Å, and found its force constants by perturbation theory, at 500 eV and Γ. They were interpolated to 4×4×4 wavevectors, with the long-ranged forces of the Born charges. A mode's diffusivity sums its couplings to the others by the heat flux, and we gave that sum's delta function a Gaussian's standard deviation of 1.4 meV, which is four spacings of the lower half of the modes. The modes have Bose–Einstein statistics, and the structure is frozen at every temperature. Anharmonicity, the long free paths of sound waves, any electrons' heat and a film's interfaces are left out.", "known_error": "It usually reads low, and it failed its check on films. For about 55 bulk oxide glasses at room temperature, it gave a median 0.8 of the measured value, and 0.65 to 1.1 for eight in ten. About a quarter of those were measured as diffusivities, which we multiplied by our own heat capacities. For 19 oxide and nitride films the median was 0.8 too, but that range was 0.5 to 1.6, and it predicted the changes between one laboratory's films no better than assuming none. In–Zn and In–Ga–Zn oxides read 0.45 to 0.75, and no oxide of Hf or Zr could be checked. Other temperatures are nearly unchecked, and the cold values can be much lower still, as Si₃N₄'s was at 100 K.", "at_300_k_w_per_m_k": 1.1, "along_x_y_and_z_at_300_k_w_per_m_k": [1.02, 1.15, 1.13], "by_temperature_w_per_m_k": {"100 K": 0.497, "150 K": 0.738, "200 K": 0.904, "250 K": 1.02, "300 K": 1.1, "400 K": 1.2, "500 K": 1.26, "600 K": 1.29}}, "dielectric_response": {"method": "Perturbation theory in r²SCAN+rVV10 by our DFT code, on a shifted 2×2×2 mesh, with the ions' part from the harmonic modes at Γ. One soft mode can dominate that part in a cell.", "known_error": "These weren't themselves checked against measurements. In 356 oxide cells both constants were a median 2% above those of a method in VASP, whose static constant erred by about 25% against measured oxides. That one was 1.6 to 1.8 times too high for five of nine films with much La or Zr, and only 0.4 to 0.6 of the four highest measured constants, those of Nb₂O₅, SrTa₂O₆, LaLuO₃ and a bismuth borate.", "electronic_dielectric_constant": 2.56, "static_dielectric_constant": 6.79, "mean_born_charges_e": {"Al": 2.54, "Mg": 1.98, "Na": 1.04, "O": -1.72, "Si": 2.94}}, "run_times": ["r²SCAN+rVV10 relaxation, perturbation theory with a field and Allen–Feldman sums in our DFT code (99 atoms): 444 s on 16 vCPUs (AMD EPYC)."]}